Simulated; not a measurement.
{"film": "amorphous In–Zn oxide (In:Zn = 5:1)", "defect": "one added H", "series": "Added H atoms in amorphous In–Zn oxide (In:Zn = 5:1), from site to site", "method": "Plane-wave PAW DFT in our DFT code, at the one k-point (¼, ¼, ¼) and at the film's own fixed lattice. r²SCAN found the structures, with the middle of a smooth cutoff at 330 eV in the searches and then at 540 eV. HSE06, DD-PBE0 and HISS are single points at those structures, at 510 eV. DD-PBE0 has 1/ε∞ = 0.244 of exact exchange, by the film's calculated ε∞, and HISS is a double range-separated hybrid. An even number of electrons was relaxed without spin, and then tested for a lower magnetic state in r²SCAN, but in the hybrids only at saddles with a narrow gap. \"HSE06, relaxed\" is no single point, but has each structure converged again in HSE06. At each charge DFT relaxed starting structures about the site, and for a full shell that stayed there a learned potential proposed more. The lowest form at the site was taken, which needn't be the lowest in the cell. Where hops were searched, it then settled, step by step, into any lower minimum that it reaches with its electrons kept, either over less than 0.2 eV or, if that minimum is no hop away, by a way no higher than its lowest hop. Values are for the settled form unless they say otherwise. H was searched throughout one sphere, of radius 3.5 Å about an O, so its forms lie at different places. At +1 it's a hydroxyl. At −1 it was searched as H⁻ on metal, and separately as a hydroxyl beside two electrons that metals trap within 4.2 Å of the H, and a level takes the lower of those in each method unless it says otherwise. That second search mostly began by drawing two metals together as the O between them made way. It had no learned potential, hops or settling, so how fast its form arises is unknown, and charge 0 wasn't started from it. A formation energy has the Fermi level at the conduction edge, counts O from ½O₂ and H from ½H₂ at rest, and has Kumagai and Oba's correction for a charge's images. A level (q/q′) is the Fermi level at which those charges tie. Levels are counted from the same method's conduction edge in the perfect cell, with its atoms at rest, so a negative one is in the gap and a positive one in the band. That edge is at Γ, from a 2×2×2 mesh. Electrons that spread over more than a quarter of the atoms are the band's, and give no value. Atoms' shares and charges, lengths and harmonic wavenumbers are r²SCAN's. A free energy adds the ideal gas and three modes for each atom that comes or goes, and no other change in the film's vibrations or edges. To see whether the glass itself had relaxed, each full shell's form was undone, with any missing O put back in the best of up to 25 holes. A form one hop away wasn't, and may include such a gain. It's the end of one of the lowest few hops, and others may end lower. In, Ga and Zn count as bonded to O within 2.65, 2.35 and 2.5 Å, and to H within 2.45, 2.2 and 2.25. A bond to O is broken or made if it passes that by 0.15 Å on both sides. Coordinates are in Å from the O, the vacant site, the H or the middle of two H.", "film's_making": "The film is modelled by 7 cubic, periodic and stoichiometric cells of 174 atoms, with no surface and no hydrogen of their own. A learned potential cooled each from a melt, at 30 K/ps from 1,900 to 700 K, at no pressure. Most compositions were cooled more slowly, but those like this one then tend to crystallise. 1 more of this film's cells was dropped for beginning to crystallise. r²SCAN relaxed the cells to zero pressure, though a cube keeps a shear stress of about 1 GPa, and aged them: it put a vacancy (neutral, and +2) or a proton at each O, or a hydride beside each metal atom, relaxed, undid that and relaxed again, and kept any form that was over 0.04 eV lower with no O–O or metal–metal bond. A wider search can still find lower ones. A sputtered or ALD film isn't made so, and its structure may differ.", "known_errors": "At 34 sites r²SCAN's search was repeated with twice the effort and another seed. Of their 60 forms, 49 kept their energy within 0.05 eV. Seven came out lower, by up to 0.4 eV (about 30% of r²SCAN's gap), and four higher, by up to 0.75. Forms in five compositions were relaxed again in cells eight times as large, in r²SCAN at the lower cutoff and with no new search. Some bare vacancies then gave their electrons to the band, and fell by 0.4 to 1.5 eV (30% of r²SCAN's gap or more), so the small cell can hold forms that a film wouldn't. They were all three neutral ones whose filled level lay within 0.3 eV of the conduction edge, three of 13 from there to 0.7, and seven of nine at +1 within 0.6, but none of 13 deeper forms. With electrons kept at the defect, 39 levels moved by 0.05 eV (root mean square; 4% of that gap), and 81 formation energies by 0.06, but 20 others, in which more than five atoms move over 0.5 Å, by 0.18 (15%). At the same structures, 16 r²SCAN levels differed in VASP by 0.04 eV, and 40 formation energies by 0.07 (root mean squares; 3 and 5% of the gap). From each method's conduction edge, 29 levels lay on average 0.57 eV higher in r²SCAN than in the RPA with G₀W₀'s edge, and 0.40 higher in HSE06 (19 and 14% of G₀W₀'s gap). DD-PBE0's and HISS's differed from the RPA's by 2 and 5% of it (root mean squares), though their gaps are 17% wider. Those tests were made before the hydroxyl was searched at −1. With about twice the starts its energy stayed within 0.05 eV at 17 of 24 sites, fell at six, by up to 0.3 eV (about 25% of r²SCAN's gap), and rose at one, by 0.4. A site then also starts from the whole cell's other minima, which lowered about one in eight, by a median of 0.3 eV and up to 1.2. Others may be missed by as much. In cells eight times as large, 20 forms with two electrons trapped beside one H were relaxed again too. Five of the nine whose filled level lay over r²SCAN's conduction edge or within 0.3 eV of it gave them to the band, but none of 11 deeper ones. With their electrons kept, their levels moved by 0.05 eV (root mean square; 3% of r²SCAN's gap). With the hydroxyl, 13 r²SCAN levels differed in VASP by 0.02 eV (2% of the gap), and 11 lay on average 0.57 eV over the RPA's, HSE06's 0.36 over, DD-PBE0's 0.04 under and HISS's 0.06 over (19, 12, 1 and 2% of G₀W₀'s gap). The correction for images puts its whole charge at the H, which by a model of two point charges lowers its level by about 0.02 eV.", "lab_check": "We found no measured thermodynamic level or formation energy of this defect in an amorphous film, so those and their trends with composition are unchecked. r²SCAN and HSE06 make H a shallow donor in crystalline ZnO, In₂O₃ and β-Ga₂O₃, as H or muonium is observed to be, while DD-PBE0 and HISS put its (+1/−1) level 0.3 eV under β-Ga₂O₃'s conduction edge. In dense amorphous InGaZnO₄ each method makes the lowest H⁺ stabler than the lowest H⁻ up to the conduction edge, in all eight cells, and in HSE06 no neutral atom was stable at any of 58 sites, as measured carriers and muons imply. A hydroxyl beside two trapped electrons, which was searched after that check, is stabler than the cell's lowest H⁺ at the edge in one of them in DD-PBE0 and HISS, and in none in r²SCAN or HSE06. With no bar set, H⁻'s filled level there (at the 50 or so sites where it stood out from the valence band) was on average 27% shallower in HSE06 than a measured state that grows with H but may be OH's, and 3 to 6% deeper in HISS and DD-PBE0. Five of hydrogen's harmonic wavenumbers in crystalline ZnO and In₂O₃ were 5.3% from measured ones in r²SCAN (root mean square, with the stretches' anharmonicity taken out), which just misses our bar of 5%. HSE06's gap of amorphous InGaZnO₄ is 21% under measured ones, and DD-PBE0's and HISS's are 8 to 9% over.", "cell": {"atoms": "In60 Zn12 O102", "side_Å": 13.24, "film's_density_g/cm³": 6.63}, "site": "cell 5, site 113, an O that was chosen at random, apart from its cell's others, but its defect then led to a lower form of the cell, in which it needn't be a typical one", "cell's_gap_eV": {"r²SCAN": 0.88, "HSE06": 1.91, "DD-PBE0": 2.54, "HISS": 2.81, "HSE06, relaxed": 1.98}, "calculated_static_permittivity_in_the_correction": 15.4, "charges": [{"charge": "+1", "starting_structures": "51, of which 6 went to another place or bonding", "hydrogen_is": "a hydroxyl", "hydrogen": [{"nearest_O_Å": 0.969, "next_O_Å": 2.11, "between_those_O_Å": 2.71, "nearest_O's_metals": "Zn at 2.04 Å (4 O), In at 2.25 Å (6 O), In at 2.37 Å (6 O)", "Bader_charge_e": 0.55}], "from_the_chosen_site_Å": 3.6, "film's_change": {"furthest_move": "O by 0.26 Å"}, "H's_wavenumbers_cm⁻¹": [3663, 940, 691], "of_which_the_images'_correction_in_r²SCAN_eV": 0.09, "to_add_for_a_free_energy_eV": {"for its H, against 0.05 bar of H₂": {"100 °C": 0.44, "250 °C": 0.57}}}, {"charge": "0", "searched_without": "any start from the hydroxyl beside trapped electrons, which with one electron may be a form too, and the lowest", "starting_structures": "2, of which 2 gave electrons to the conduction band", "no_form": "r²SCAN found none here, and the hybrids weren't tried."}, {"charge": "−1", "starting_structures": "45, of which 5 went to another place or bonding and 12 gave electrons to the conduction band", "hydrogen_is": "H on metal", "hydrogen": [{"nearest_O_Å": 2.63, "its_metals": "Zn at 1.76 Å (4 O), In at 2.01 Å (4 O)", "Bader_charge_e": -0.44}], "from_the_chosen_site_Å": 2.68, "film's_change": {"furthest_move": "In by 0.41 Å"}, "H's_wavenumbers_cm⁻¹": [1172, 858, 686], "highest_filled_Kohn–Sham_level_with_over_8%_on_H,_where_near_or_over_the_valence_edge_eV": {"r²SCAN": -0.47, "HSE06": -1.4, "DD-PBE0": -2.03, "HISS": -2.18, "HSE06, relaxed": -1.46}, "of_which_the_images'_correction_in_r²SCAN_eV": 0.1, "to_add_for_a_free_energy_eV": {"for its H, against 0.05 bar of H₂": {"100 °C": 0.28, "250 °C": 0.4}}}, {"charge": "−1", "starting_structures": "99, of which 67 gave electrons to the conduction band, 13 went to another place or bonding and 7 trapped their charge elsewhere in the film", "hydrogen_is": "a hydroxyl", "hydrogen": [{"nearest_O_Å": 0.974, "next_O_Å": 1.77, "between_those_O_Å": 2.74, "nearest_O's_metals": "Zn at 1.97 Å (5 O), In at 2.18 Å (5 O)", "Bader_charge_e": 0.58}], "trapped_electrons": {"of_the_highest_filled_level": "In with 4 O has 19% (and gains 0.59 e), In with 5 O has 7% (and gains 0.24 e), In with 5 O has 5% (and gains 0.20 e)", "closest_of_those_metals": "In–In at 3.03 Å, against 3.10 in the perfect film"}, "from_the_chosen_site_Å": 2.85, "film's_change": {"furthest_move": "O by 2.41 Å", "move_over_0.5_Å": "1 O", "bonds_broken": "3 In–O", "bonds_made": "1 In–O and 1 Zn–O"}, "H's_wavenumbers_cm⁻¹": [3479, 1122, 634], "trapped_electrons'_Kohn–Sham_level_eV": {"r²SCAN": 0.26, "HSE06": -0.08, "DD-PBE0": -0.65, "HISS": -0.39, "HSE06, relaxed": -0.32}, "of_which_the_images'_correction_in_r²SCAN_eV": 0.07, "to_add_for_a_free_energy_eV": {"for its H, against 0.05 bar of H₂": {"100 °C": 0.44}}, "relaxed_at_+1,_in_r²SCAN_at_the_lower_cutoff": {"over_the_form_given_at_+1_eV": -0.02, "film's_furthest_atom_from_its_first_place_Å": 2.18}}], "that_level_with_each_form_at_−1_eV": {"searched as H⁻ on metal": {"r²SCAN": 1.32, "HSE06": 1.25, "DD-PBE0": 0.97, "HISS": 0.93, "HSE06, relaxed": 1.21}}, "stable_charge_at_the_conduction_edge,_before_any_hop": {"r²SCAN": "+1", "HSE06": "+1", "DD-PBE0": "+1", "HISS": "+1", "HSE06, relaxed": "+1"}, "those_methods_agree_on_it": true, "repeats": [{"method": "Exact exchange with RPA correlation in our DFT code, on r²SCAN's orbitals, with a screening cutoff of 200 eV and at the same k-point and structures. The program warns of so coarse a mesh, but in one InGaZnO₄ cell a 2×2×2 one moved a level and two barriers by under 0.01 eV (about 1% of a barrier). The gap and the edge are G₀W₀'s, on r²SCAN, with a 2×2×2 mesh and a screening cutoff of 100 eV, and the images' correction is r²SCAN's.", "cell's_gap_eV": 2.17, "level_(+1/−1)_with_the_first_form_at_−1,_from_the_conduction_edge_eV": 0.88}], "notes": ["Adding this defect and undoing it lowered the cell by 0.34 eV in r²SCAN, so the search began again from the lower cell, in which the chosen O may have moved, and all values are counted from that.", "At charge +1, it settled outside the places or the bonding that were searched, and the values are for where it went.", "In the second form at −1, in r²SCAN and HSE06, the highest filled level lies over the conduction edge or within 0.3 eV of it, so in a larger cell the band may take its electrons.", "In the second form at −1, the film doesn't go back once the defect is undone, but in r²SCAN stays 0.49 eV over where it began.", "The second search at −1 passed over 2 of its lowest minima, as undoing such a one left the glass itself lower."], "note_on_the_runs": "A run of rough relaxations has up to four, with the time of all and the steps of the longest.", "run_times": ["rough r²SCAN relaxations of a search, in our DFT code, 58 runs (174 to 175 atoms): 40 to 599 s each on 8 vCPUs (AMD EPYC, Intel Xeon).", "relaxations with a learned potential, and not DFT, 4 runs (175 atoms): 8 to 10 s each on one shared H100.", "r²SCAN relaxation and single point, in our DFT code, 6 runs (174 to 175 atoms): 210 to 496 s each on 8 vCPUs (AMD EPYC, Intel Xeon).", "rough r²SCAN relaxations of a search, in our DFT code, 32 runs (174 to 175 atoms): 129 to 2,877 s each on 4 vCPUs (AMD EPYC, Intel Xeon).", "single points in HSE06, DD-PBE0, HISS, with the search for lower states, in our DFT code, 3 runs (175 atoms): 43 to 49 s each on one H100.", "HSE06 relaxation and single point, in our DFT code, 3 runs (175 atoms): 23 to 36 s each on one H100.", "r²SCAN force constants by finite differences, in our DFT code, 3 runs (175 atoms): 205 to 1,096 s each on 8 vCPUs (AMD EPYC, Intel Xeon).", "the molecule H₂ in each method, in our DFT code (2 atoms): 63 s on one H200.", "single point with r²SCAN, then GW, in our DFT code (174 atoms): 44 s on one H100.", "single point with r²SCAN, then the RPA, in our DFT code, 2 runs (175 atoms): 323 to 332 s each on one H100.", "single points in HSE06, DD-PBE0, HISS, with the search for lower states, in our DFT code (174 atoms): 751 s on 16 vCPUs (AMD EPYC).", "HSE06 relaxation and single point, in our DFT code (174 atoms): 423 s on 16 vCPUs (AMD EPYC).", "single points in r²SCAN, HSE06, DD-PBE0, HISS, with the search for lower states, in our DFT code (174 atoms): 137 s on one H100.", "single points in HSE06, with the search for lower states, in our DFT code (174 atoms): 42 s on one H100."]}